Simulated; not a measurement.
{"material": "LaAl₀.₇₅Y₀.₂₅O₃/YGa₀.₅In₀.₅O₃ on YGa₀.₅In₀.₅O₃(001)", "family": "junctions of perovskite oxides", "design": {"substrate": "YGa0.5In0.5O3", "face": "001", "first": "LaAl0.75Y0.25O3", "second": "YGa0.5In0.5O3"}, "junction": "LaAl₀.₇₅Y₀.₂₅O₃/YGa₀.₅In₀.₅O₃ on YGa₀.₅In₀.₅O₃(001)", "structure": "perovskite", "substrate": "YGa₀.₅In₀.₅O₃", "face": "(001)", "method": {"program": "dft", "version": "0.2.0 for most permittivities and relaxations of superlattices", "settings": "PAW at 520 eV. Each layer is relaxed in r²SCAN as a strained bulk crystal. Its band edges are those of a dielectric-dependent hybrid, which is PBE0 with its share of exact exchange set once to the inverse of the layer's electronic permittivity in r²SCAN. r²SCAN adds the shifts from a finer k-mesh and from spin–orbit coupling. The potentials at the atoms of an r²SCAN superlattice line up the two layers, whose middles are held while the interfaces relax, and the barriers are the mean of its two interfaces'."}, "check_against_measurements": {"summary": "The barrier for holes was compared with five measured junctions (Schafranek et al., 2011; Treske et al., 2015; Baniecki et al., 2017; Kim et al., 2019; Hoffmann et al., 2026), which are too few for a verdict. Two of the five are photoemission values that their authors think 0.3 and 0.4 eV too small, and two more junctions were left out since laboratories disagree. Its mean error was 0.58 eV in a value, more than the measured values' mean size of 0.34 eV, and 0.43 eV in a change between two junctions, which beats predicting no change (0.73 eV) only through one of the five. Two barriers calculated as 1.1 eV were measured as 0.16 and 0.30 eV, and one calculated as −0.54 eV as 0.15 eV. HSE06, which hadn't been chosen beforehand, did better on the same five, with 0.37 eV in a value and 0.16 eV in a change. The barrier for electrons did worse than predicting no change, with a mean error of 1.2 eV on six junctions, whose values were derived from valence offsets and gaps, or from tunnelling fits that their authors call underestimates (Kim et al., 2017 and 2019; Cho et al., 2021). Alloys and the gaps are unchecked.", "properties": {"barrier for holes": {"bar": "missed, with too few cases, an error in a change of 0.43 eV, against a bar of 0.35 and 0.73 for predicting no change, and an error in a value of 0.58 eV, against a bar of 0.17", "least_change_taken_as_resolved": "0.75 eV"}}, "failed": {"barrier for electrons": "an error in a change of 0.83 eV, against a bar of 0.13 and 0.27 for predicting no change"}}, "warnings": "An alloy is one small ordered cell, the interfaces are undoped, and the atoms don't vibrate. Whether a layer could be grown, or would relax its strain, separate or take another structure, is untested. Each bulk layer keeps a centre of inversion, so a ferroelectric is calculated unpolarised. The superlattice's free planes can polarise. In five junctions with a titanate, barring their moves in the plane changed the r²SCAN line-up by up to 0.05 eV. Relaxed in the DFT code's r²SCAN, eleven alloys' lattice constants lay from 0.1% below to 0.8% above the interpolated ones, so an alloy's strains can be out by that much. Two B cations in equal amounts are in rock-salt order, whose gap may be far from a random alloy's. The layers share an AO plane at one interface and a BO₂ plane at the other, and the barriers are the mean of the two. Those planes leave no charge even where the cations' valences differ, so any electron gas is left out.", "definitions": "The barrier for electrons is the second layer's conduction edge less the first's, and that for holes is the first's valence edge less the second's. Of the four methods, the last is the result, and the only one that the check against measurements speaks of. The substrate only sets the lattice in the plane. Strain is positive under tension, against a lattice that in an alloy is interpolated linearly between calculated ones.", "barriers_from_the_first_layer_into_the_second_eV": {"r²SCAN": {"electrons": -0.706, "holes": -0.009}, "HSE06": {"electrons": -0.876, "holes": -0.065}, "dielectric-dependent hybrid": {"electrons": -0.873, "holes": -0.003}, "that hybrid with spin–orbit coupling": {"electrons": -0.875, "holes": 0.001}}, "calculated_alignment": "between straddling and staggered, as one barrier is under 0.1 eV", "layers": [{"material": "LaAl₀.₇₅Y₀.₂₅O₃", "is_an_ordered_model_of_an_alloy": true, "strains_along_the_cell_vectors_in_the_plane_percent": [0.05, 0.05], "principal_strains_in_the_plane_percent": [0.05, 0.05], "strain_along_the_growth_percent": 0.92, "mean_bonds_A": {"Al–O": 1.936, "Y–O": 2.176}, "mean_B_O_B_angles_degrees": {"in the plane": 158.1, "across the plane": 160.2}, "electronic_permittivity_r2scan": 4.4, "share_of_exact_exchange": 0.227, "orbitals_of_the_edges_r2scan": {"valence": {"O 2p": 0.948, "Y 4p": 0.006, "La 5p": 0.011, "La 5d": 0.017, "La 4f": 0.015}, "conduction": {"O 2s": 0.031, "O 2p": 0.055, "Y 4d": 0.008, "La 5d": 0.554, "La 4f": 0.351}}, "gap_eV": {"r²SCAN": 4.741, "HSE06": 5.871, "dielectric-dependent hybrid": 6.409, "that hybrid with spin–orbit coupling": 6.408}, "structure_before_relaxing_A": {"symbols": ["O", "O", "O", "O", "O", "O", "O", "O", "O", "O", "O", "O", "Al", "Al", "Al", "Y", "La", "La", "La", "La"], "cell": [[5.525, 0.0, 0.0], [0.0, 5.525, 0.0], [0.0, 0.0, 7.806456]], "positions": [[1.243125, 1.519375, -0.195169], [4.005625, 1.243125, 0.195169], [1.519375, 4.281875, -0.195169], [4.281875, 4.005625, 0.195169], [0.27624, 0.0, 1.951614], [2.48626, 2.7625, 1.951614], [1.243125, 1.519375, 4.098396], [4.005625, 1.243125, 3.708059], [1.519375, 4.281875, 4.098396], [4.281875, 4.005625, 3.708059], [-0.27624, 0.0, 5.854842], [3.03874, 2.7625, 5.854842], [0.0, 0.0, 0.0], [2.7625, 2.7625, 0.0], [0.0, 0.0, 3.903228], [2.7625, 2.7625, 3.903228], [2.7625, 0.0, 1.951614], [0.0, 2.7625, 1.951614], [2.7625, 0.0, 5.854842], [0.0, 2.7625, 5.854842]]}, "structure_after_relaxing_A": {"symbols": ["O", "O", "O", "O", "O", "O", "O", "O", "O", "O", "O", "O", "Al", "Al", "Al", "Y", "La", "La", "La", "La"], "cell": [[5.525, 0.0, 0.0], [0.0, 5.525, 0.0], [-0.009208, 0.069849, 7.881207]], "positions": [[1.377499, 1.430671, 7.622243], [4.162636, 1.383749, 0.219284], [1.353156, 4.2111, 7.661922], [4.138292, 4.164178, 0.258963], [0.348997, 0.084727, 1.904079], [2.43376, 2.762398, 1.793832], [0.938216, 1.626905, 4.187795], [3.946968, 0.992156, 3.678396], [1.568824, 4.602693, 4.20281], [4.577576, 3.967944, 3.693412], [5.166795, -0.014878, 5.977128], [3.082032, 2.832451, 6.087375], [0.0, -0.0, -0.0], [2.7625, 2.7625, -0.0], [-0.004604, 0.034924, 3.940603], [2.757896, 2.797424, 3.940603], [2.765875, -0.028669, 1.866637], [-0.008898, 2.687932, 1.879414], [2.749917, 0.098518, 6.01457], [-0.00031, 2.906916, 6.001793]]}}, {"material": "YGa₀.₅In₀.₅O₃", "is_an_ordered_model_of_an_alloy": true, "strains_along_the_cell_vectors_in_the_plane_percent": [0.0, 0.0], "principal_strains_in_the_plane_percent": [0.0, 0.0], "strain_along_the_growth_percent": 0.36, "mean_bonds_A": {"In–O": 2.156, "Ga–O": 1.996}, "mean_B_O_B_angles_degrees": {"in the plane": 142.2, "across the plane": 138.1}, "electronic_permittivity_r2scan": 4.23, "share_of_exact_exchange": 0.237, "orbitals_of_the_edges_r2scan": {"valence": {"O 2p": 0.953, "In 4d": 0.028, "Ga 3d": 0.017}, "conduction": {"O 2s": 0.282, "O 2p": 0.134, "In 5s": 0.229, "Ga 4s": 0.132, "Y 4s": 0.011, "Y 5s": 0.21}}, "gap_eV": {"r²SCAN": 4.026, "HSE06": 4.93, "dielectric-dependent hybrid": 5.533, "that hybrid with spin–orbit coupling": 5.534}, "structure_before_relaxing_A": {"symbols": ["O", "O", "O", "O", "O", "O", "O", "O", "O", "O", "O", "O", "In", "Ga", "Ga", "In", "Y", "Y", "Y", "Y"], "cell": [[5.525, 0.0, 0.0], [0.0, 5.525, 0.0], [0.0, 0.0, 7.813]], "positions": [[1.243125, 1.519375, -0.195338], [4.005625, 1.243125, 0.195338], [1.519375, 4.281875, -0.195338], [4.281875, 4.005625, 0.195338], [0.276231, 0.0, 1.95325], [2.486269, 2.7625, 1.95325], [1.243125, 1.519375, 4.101838], [4.005625, 1.243125, 3.711162], [1.519375, 4.281875, 4.101838], [4.281875, 4.005625, 3.711162], [-0.276231, 0.0, 5.85975], [3.038731, 2.7625, 5.85975], [0.0, 0.0, 0.0], [2.7625, 2.7625, 0.0], [0.0, 0.0, 3.9065], [2.7625, 2.7625, 3.9065], [2.7625, 0.0, 1.95325], [0.0, 2.7625, 1.95325], [2.7625, 0.0, 5.85975], [0.0, 2.7625, 5.85975]]}, "structure_after_relaxing_A": {"symbols": ["O", "O", "O", "O", "O", "O", "O", "O", "O", "O", "O", "O", "In", "Ga", "Ga", "In", "Y", "Y", "Y", "Y"], "cell": [[5.525, 0.0, 0.0], [0.0, 5.525, 0.0], [-0.114037, 0.0, 7.841321]], "positions": [[1.045575, 1.727727, 7.322104], [3.756426, 1.126389, 0.504765], [1.654538, 4.398611, 7.336556], [4.365389, 3.797273, 0.519217], [0.666474, 0.278228, 2.041992], [2.039008, 3.040728, 1.878668], [0.936907, 1.636111, 4.425425], [3.865093, 1.034773, 3.401443], [1.54587, 4.490227, 4.439878], [4.474056, 3.888889, 3.415896], [4.744489, -0.278228, 5.799329], [3.371955, 2.484272, 5.962653], [-0.0, -0.0, 0.0], [2.7625, 2.7625, 0.0], [-0.057018, -0.0, 3.920661], [2.705482, 2.7625, 3.920661], [2.83122, -0.330701, 1.933732], [-0.125738, 2.431799, 1.986928], [2.579743, 0.330701, 5.907589], [0.011702, 3.093201, 5.854393]]}}], "superlattice": {"thicknesses_A": {"LaAl₀.₇₅Y₀.₂₅O₃": 21.7, "YGa₀.₅In₀.₅O₃": 25.5}, "atoms_held": [1, 3, 6, 8, 11, 14, 17, 20, 23, 26, 29, 31, 34, 36, 39, 42, 45, 48, 51, 53, 56, 59, 63, 66, 70, 73, 76, 79, 82, 85, 89, 92, 95, 98, 102, 105, 108, 111, 115, 118], "structure_before_relaxing_A": {"symbols": ["O", "O", "O", "O", "O", "O", "O", "O", "O", "O", "O", "O", "O", "O", "O", "O", "O", "O", "O", "O", "O", "O", "O", "O", "O", "O", "O", "O", "O", "O", "O", "O", "O", "Al", "Al", "Al", "Al", "Al", "Al", "Al", "Al", "Y", "Y", "Y", "La", "La", "La", "La", "La", "La", "La", "La", "La", "La", "La", "O", "O", "O", "O", "O", "O", "O", "O", "O", "O", "O", "O", "O", "O", "O", "O", "O", "O", "O", "O", "O", "O", "O", "O", "O", "O", "O", "O", "O", "O", "O", "O", "O", "O", "O", "O", "O", "O", "O", "In", "In", "In", "Ga", "Ga", "Ga", "Ga", "Ga", "Ga", "Ga", "In", "In", "In", "Y", "Y", "Y", "Y", "Y", "Y", "Y", "Y", "Y", "Y", "Y", "Y", "Y"], "cell": [[5.525, 0.0, 0.0], [0.0, 5.525, 0.0], [-0.395942, 0.192085, 47.157612]], "positions": [[0.990765, 1.552907, 46.898649], [1.377499, 1.430671, 7.622243], [1.368291, 1.50052, 15.50345], [4.153428, 1.453598, 8.100491], [4.14422, 1.523447, 15.981698], [0.966422, 4.333336, 46.938328], [1.353156, 4.2111, 7.661922], [1.343948, 4.280949, 15.543129], [4.129084, 4.234027, 8.14017], [4.119876, 4.303876, 16.021377], [0.348997, 0.084727, 1.904079], [0.339789, 0.154576, 9.785286], [0.330581, 0.224425, 17.666493], [2.43376, 2.762398, 1.793832], [2.424552, 2.832247, 9.675039], [2.415344, 2.902096, 17.556246], [0.938216, 1.626905, 4.187795], [0.929008, 1.696754, 12.069002], [0.9198, 1.766603, 19.950209], [3.946968, 0.992156, 3.678396], [3.93776, 1.062005, 11.559603], [3.928552, 1.131854, 19.44081], [1.568824, 4.602693, 4.20281], [1.559616, 4.672542, 12.084017], [1.550408, 4.742391, 19.965224], [4.577576, 3.967944, 3.693412], [4.568368, 4.037793, 11.574619], [4.55916, 4.107642, 19.455826], [5.166795, 5.510122, 5.977128], [5.157587, 5.579971, 13.858335], [3.082032, 2.832451, 6.087375], [3.072824, 2.9023, 13.968582], [3.063616, 2.972149, 21.849789], [0.0, 0.0, 0.0], [-0.009208, 0.069849, 7.881207], [-0.018416, 0.139698, 15.762414], [2.753292, 2.832349, 7.881207], [2.744084, 2.902198, 15.762414], [-0.004604, 0.034924, 3.940603], [-0.013812, 0.104773, 11.82181], [-0.02302, 0.174622, 19.703017], [2.757896, 2.797424, 3.940603], [2.748688, 2.867273, 11.82181], [2.73948, 2.937122, 19.703017], [2.765875, 5.496331, 1.866637], [2.756667, 0.04118, 9.747844], [2.747459, 0.111029, 17.629051], [-0.008898, 2.687932, 1.879414], [-0.018106, 2.757781, 9.760621], [-0.027314, 2.82763, 17.641828], [2.749917, 0.098518, 6.01457], [2.740709, 0.168367, 13.895777], [-0.00031, 2.906916, 6.001793], [-0.009518, 2.976765, 13.883], [-0.018726, 3.046614, 21.764207], [1.105781, 1.919812, 23.114432], [0.991744, 1.919812, 30.955753], [0.877707, 1.919812, 38.797074], [3.702595, 1.318474, 24.138414], [3.588558, 1.318474, 31.979735], [3.474521, 1.318474, 39.821056], [3.756426, 1.126389, 0.504765], [1.714744, 4.590696, 23.128884], [1.600707, 4.590696, 30.970205], [1.48667, 4.590696, 38.811526], [4.311558, 3.989358, 24.152866], [4.197521, 3.989358, 31.994187], [4.083484, 3.989358, 39.835508], [4.365389, 3.797273, 0.519217], [0.612643, 0.470313, 25.675641], [0.498606, 0.470313, 33.516962], [0.384569, 0.470313, 41.358283], [1.985177, 3.232813, 25.512317], [1.87114, 3.232813, 33.353638], [1.757103, 3.232813, 41.194959], [0.883076, 1.828196, 28.059074], [0.769039, 1.828196, 35.900395], [0.655002, 1.828196, 43.741716], [3.811262, 1.226858, 27.035092], [3.697225, 1.226858, 34.876413], [3.583188, 1.226858, 42.717734], [1.492039, 4.682312, 28.073527], [1.378002, 4.682312, 35.914848], [1.263965, 4.682312, 43.756169], [4.420225, 4.080974, 27.049545], [4.306188, 4.080974, 34.890866], [4.192151, 4.080974, 42.732187], [4.804695, 5.438857, 21.591657], [4.690658, 5.438857, 29.432978], [4.576621, 5.438857, 37.274299], [4.462584, 5.438857, 45.11562], [3.318124, 2.676357, 29.596302], [3.204087, 2.676357, 37.437623], [3.09005, 2.676357, 45.278944], [-0.053831, 0.192085, 23.633649], [-0.167868, 0.192085, 31.47497], [-0.281905, 0.192085, 39.316291], [2.708669, 2.954585, 23.633649], [2.594632, 2.954585, 31.47497], [2.480595, 2.954585, 39.316291], [2.7625, 2.7625, -0.0], [-0.110849, 0.192085, 27.55431], [-0.224886, 0.192085, 35.395631], [-0.338923, 0.192085, 43.236952], [2.651651, 2.954585, 27.55431], [2.537614, 2.954585, 35.395631], [2.423577, 2.954585, 43.236952], [2.777389, 5.386384, 25.567381], [2.663352, 5.386384, 33.408702], [2.549315, 5.386384, 41.250023], [-0.179569, 2.623884, 25.620577], [5.231394, 2.623884, 33.461898], [5.117357, 2.623884, 41.303219], [2.639949, 0.522786, 21.699917], [2.525912, 0.522786, 29.541238], [2.411875, 0.522786, 37.382559], [2.297838, 0.522786, 45.22388], [-0.042129, 3.285286, 29.488042], [-0.156166, 3.285286, 37.329363], [-0.270203, 3.285286, 45.170684]]}, "structure_after_relaxing_A": {"symbols": ["O", "O", "O", "O", "O", "O", "O", "O", "O", "O", "O", "O", "O", "O", "O", "O", "O", "O", "O", "O", "O", "O", "O", "O", "O", "O", "O", "O", "O", "O", "O", "O", "O", "Al", "Al", "Al", "Al", "Al", "Al", "Al", "Al", "Y", "Y", "Y", "La", "La", "La", "La", "La", "La", "La", "La", "La", "La", "La", "O", "O", "O", "O", "O", "O", "O", "O", "O", "O", "O", "O", "O", "O", "O", "O", "O", "O", "O", "O", "O", "O", "O", "O", "O", "O", "O", "O", "O", "O", "O", "O", "O", "O", "O", "O", "O", "O", "O", "In", "In", "In", "Ga", "Ga", "Ga", "Ga", "Ga", "Ga", "Ga", "In", "In", "In", "Y", "Y", "Y", "Y", "Y", "Y", "Y", "Y", "Y", "Y", "Y", "Y", "Y"], "cell": [[5.525, 0.0, 0.0], [0.0, 5.525, 0.0], [-0.395942, 0.192085, 47.157612]], "positions": [[0.767411, 1.776591, 46.673273], [1.377499, 1.430671, 7.622243], [1.35705, 1.516633, 15.488287], [4.153428, 1.453598, 8.100491], [4.127458, 1.507878, 15.976227], [1.199286, 4.600878, 46.681422], [1.353156, 4.2111, 7.661922], [1.357401, 4.296146, 15.515454], [4.129084, 4.234027, 8.14017], [4.138359, 4.292313, 16.01041], [0.458064, 0.113605, 1.790536], [0.339789, 0.154576, 9.785286], [0.383278, 0.23679, 17.654575], [2.396084, 2.839103, 1.748252], [2.424552, 2.832247, 9.675039], [2.381362, 2.933271, 17.55178], [0.988181, 1.569017, 4.227473], [0.929008, 1.696754, 12.069002], [0.977812, 1.723505, 20.019885], [4.009633, 1.00641, 3.619265], [3.93776, 1.062005, 11.559603], [3.969118, 1.235446, 19.294262], [1.545591, 4.545191, 4.253274], [1.559616, 4.672542, 12.084017], [1.491591, 4.750113, 20.132678], [4.569194, 3.977117, 3.65125], [4.568368, 4.037793, 11.574619], [4.53019, 4.155578, 19.306781], [5.15193, 5.502429, 5.973853], [5.157587, 5.579971, 13.858335], [3.09271, 2.822828, 6.076472], [3.072824, 2.9023, 13.968582], [3.203617, 2.687077, 21.824019], [0.004673, 0.034455, -0.101016], [-0.009208, 0.069849, 7.881207], [-0.003815, 0.134454, 15.750936], [2.753292, 2.832349, 7.881207], [2.731126, 2.914211, 15.758355], [0.005132, 0.009184, 3.989128], [-0.013812, 0.104773, 11.82181], [-0.067695, 0.200948, 19.673712], [2.770118, 2.770624, 3.916083], [2.748688, 2.867273, 11.82181], [2.740398, 3.007978, 19.704409], [2.821188, 5.384272, 1.838712], [2.756667, 0.04118, 9.747844], [2.771418, 0.131918, 17.600803], [-0.015103, 2.563575, 1.848264], [-0.018106, 2.757781, 9.760621], [-0.044358, 2.809488, 17.605962], [2.738032, 0.088989, 6.017477], [2.740709, 0.168367, 13.895777], [0.011564, 2.89825, 5.992705], [-0.009518, 2.976765, 13.883], [-0.011837, 3.176375, 21.67211], [1.122415, 1.826526, 23.220742], [0.991744, 1.919812, 30.955753], [0.886713, 1.918231, 38.7888], [3.72434, 1.319644, 24.218145], [3.588558, 1.318474, 31.979735], [3.479449, 1.34581, 39.854099], [3.995236, 1.138585, 0.247327], [1.714058, 4.589661, 23.193122], [1.600707, 4.590696, 30.970205], [1.478023, 4.595446, 38.806506], [4.291719, 3.956819, 24.183996], [4.197521, 3.989358, 31.994187], [4.069445, 4.013089, 39.867111], [4.429013, 3.966194, 0.237494], [0.583166, 0.438758, 25.730569], [0.498606, 0.470313, 33.516962], [0.375848, 0.495346, 41.376991], [1.954643, 3.217477, 25.552725], [1.87114, 3.232813, 33.353638], [1.735838, 3.259263, 41.190331], [0.849708, 1.827522, 28.069828], [0.769039, 1.828196, 35.900395], [0.616464, 1.886192, 43.738537], [3.769441, 1.203867, 27.087597], [3.697225, 1.226858, 34.876413], [3.557928, 1.234265, 42.769112], [1.471477, 4.673215, 28.097765], [1.378002, 4.682312, 35.914848], [1.273179, 4.722454, 43.772483], [4.38982, 4.066612, 27.075204], [4.306188, 4.080974, 34.890866], [4.182675, 4.109962, 42.794033], [4.792249, 5.569542, 21.605596], [4.679272, 5.431164, 29.448696], [4.576621, 5.438857, 37.274299], [4.564124, 5.531581, 45.215052], [3.308674, 2.673078, 29.611452], [3.204087, 2.676357, 37.437623], [3.017149, 2.74038, 45.231801], [-0.081881, 0.142908, 23.689162], [-0.167868, 0.192085, 31.47497], [-0.283902, 0.20508, 39.3304], [2.668425, 2.919771, 23.717687], [2.594632, 2.954585, 31.47497], [2.475887, 2.968628, 39.320594], [2.8168, 2.812183, -0.127587], [-0.134903, 0.174059, 27.584529], [-0.224886, 0.192085, 35.395631], [-0.333215, 0.22694, 43.289422], [2.626729, 2.948067, 27.586194], [2.537614, 2.954585, 35.395631], [2.382296, 2.972486, 43.213264], [2.745394, 5.377869, 25.602625], [2.663352, 5.386384, 33.408702], [2.543275, 5.412739, 41.27439], [-0.210509, 2.586435, 25.675497], [5.231394, 2.623884, 33.461898], [5.09602, 2.643287, 41.34906], [2.590887, 0.481608, 21.704635], [2.520856, 0.519427, 29.546268], [2.411875, 0.522786, 37.382559], [2.333396, 0.514934, 45.252293], [-0.05571, 3.280638, 29.509083], [-0.156166, 3.285286, 37.329363], [-0.294055, 3.319252, 45.228588]]}}, "run_times": ["r²SCAN relaxation of a strained layer in the DFT code, 4 runs (20 atoms): 36 to 66 s each on 16 vCPUs (AMD EPYC, Intel Xeon).", "r²SCAN bands and permittivity of a strained layer in the DFT code, 2 runs (20 atoms): 168 to 208 s each on 16 vCPUs (Intel Xeon).", "r²SCAN, HSE06, dielectric-dependent hybrid and spin–orbit levels of a strained layer in the DFT code, 2 runs (20 atoms): 191 to 260 s each on 16 vCPUs (Intel Xeon).", "r²SCAN relaxation of the superlattice (120 atoms): 225 s on 16 vCPUs (AMD EPYC)."]}